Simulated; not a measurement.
{"formula": "MnAu5Al", "space_group": "P4/mmm", "property": "magnetic ground state among collinear orders", "method": {"name": "r²SCAN", "program": "dft", "known_error": "On metals of V to Ni other than oxides and halides in our tests, it told rightly whether a magnet has a net moment or is an antiferromagnet in 82 of 96, made strong magnets' net moments 14% too large on average, and gave moments to 13 of 22 that have no magnetic order. Its competing phases and elements may have used any of our builds. Put on one zero, their energies agreed within 0.13 meV per atom in nine of ten, but about one magnetic run in fifty ended in another state."}, "notes": ["The moments are spins alone, and a site's is that within a sphere whose radius is about 0.4 of its atom's shortest bond.", "A label such as Au2 counts that element's sites, in the structure's order.", "The values with spin–orbit coupling rest on a further run, with no atom moved and the spins started along c. All the others leave it out.", "Plain r²SCAN's moments in the antiferromagnetic metals that we tested were about right where the measured ones are large, but 1 to 2 μB too high where those are about 2 μB or less. Plain r²SCAN also gives moments, small or large, to many metals that have no magnetic order."], "caution": "Some of these results are doubtful; see the notes after them.", "structure": {"cell": {"a": 4.224, "c": 6.919}, "sites": [["Mn", "1a", 0, 0, 0], ["Au", "1c", 0.5, 0.5, 0], ["Au", "4i", 0, 0.5, 0.2832], ["Al", "1d", 0.5, 0.5, 0.5]], "relaxed_in": "r²SCAN", "starting_structure": "a calculated one from the Alexandria database"}, "values": {"magnetic_order": "antiferromagnetic", "kind_of_order_is_decided_in_this_method": true, "net_moment_μB_per_formula_unit": 0.0, "site_moments_μB": {"Mn": [4.41, -4.41], "Au2": [0.04, -0.04, 0.0]}, "with_spin_orbit": {"sizes_of_spin_moments_μB": {"Mn": 4.41}}, "without_it_on_the_same_k_points": {"sizes_of_spin_moments_μB": {"Mn": 4.41}}, "list_of_orders": [{"order": "the ground state's order (spins opposed in half of the Mn–Mn pairs at 4.24 Å and all at 6.89 Å)", "energy_meV_per_magnetic_atom": -31}, {"order": "spins opposed in half of the Mn–Mn pairs at 4.24 Å and none at 6.89 Å", "energy_meV_per_magnetic_atom": -18.2}, {"order": "spins opposed in none of the Mn–Mn pairs at 4.24 Å and all at 6.89 Å", "energy_meV_per_magnetic_atom": -9.1}, {"order": "spins opposed in all of the Mn–Mn pairs at 4.24 Å and all at 6.89 Å", "energy_meV_per_magnetic_atom": -4.0}, {"order": "parallel spins", "energy_meV_per_magnetic_atom": 0}]}, "ground_state": {"method": "r²SCAN", "program": "dft", "energy_above_hull_meV_per_atom": 21}, "notes_on_the_results": {"notes": ["By their coarse meshes of k-points, the list's energies can be several meV off.", "Spins are opposed in half of the Mn–Mn pairs at 4.22 Å and in all at 5.97 Å. The spins form alternating (101) layers, 3.6 Å apart.", "This is the lowest state found from six collinear starts. The list's distances and energies, per Mn, are from rougher runs with fewer k-points, on the structure relaxed from parallel spins. With the two compared states relaxed and with the full k-points, this state lies 47 meV per Mn below parallel spins. The list leaves out further states, from +21 up.", "In its magnetic order, a distortion strains the crystal by up to 0.2%, which is averaged out in the structure that is given."]}}